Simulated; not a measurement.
{"formula": "FeIr2Pt", "space_group": "P2/m", "property": "plasma frequency and Fermi velocity", "method": {"name": "r²SCAN", "program": "The DFT code and BoltzTraP2 26.3.1", "known_error": "In our tests on 28 metals, its plasma frequencies missed the measured ones by 13% in the median and were mostly too high, most of all in the magnets Fe and FeSn, at 1.7 and 2.6 times the measured."}, "notes": ["BoltzTraP2 interpolated the bands from 14455 irreducible k-points. The sums over the Fermi surface are at 300 K, without spin–orbit coupling. The plasma frequency is Drude's, unscreened. All electrons are taken to have one mean free path λ, which isn't calculated. Correlations that make electrons heavier are left out.", "These are the figures of the magnetic order that is given, and can change much with that order.", "The remaining notes are on the crystal's structure and ground state.", "r²SCAN puts the magnetic metals Cr, Fe and Co too low in energy beside many of their compounds, so one that has been made can seem unstable, most of all where that element is among its competing phases.", "r²SCAN can give a metal moments that are too large, or that the real one lacks, and can choose the wrong order."], "caution": "The crystal's structure or ground state is in some doubt; see the notes after the results.", "values": {"plasma_frequency_eV": 5.52, "rms_fermi_velocity_1e5_m_per_s": 4.87, "resistivity_times_mean_free_path_1e-16_ohm_m2": 8.75, "lowest_plasma_frequency_eV": 4.09, "highest_plasma_frequency_eV": 7.19, "resistivity_times_mean_free_path_along_best_axis_1e-16_ohm_m2": 5.45, "resistivity_times_mean_free_path_along_worst_axis_1e-16_ohm_m2": 14.1}, "structure": {"cell": {"a": 4.7, "b": 2.72, "c": 4.666, "beta": 109.2}, "sites": [["Fe", "1a", 0, 0, 0], ["Ir", "1f", 0, 0.5, 0.5], ["Ir", "1g", 0.5, 0, 0.5], ["Pt", "1e", 0.5, 0.5, 0]], "relaxed_in": "r²SCAN", "starting_structure": "a calculated one from the Alexandria database"}, "ground_state": {"method": "r²SCAN", "program": "dft", "energy_above_hull_meV_per_atom": 51, "magnetic_order": "antiferromagnetic"}, "notes_on_the_results": {"notes": ["The plasma frequency is 7.19 eV along b, 4.80 at 12° from [10−1] and 4.09 at 13° from [101], with a root mean square of 5.52. On their own k-mesh, these sums have 0.69 states per eV and atom at the Fermi level.", "The resistivity times λ is 5.45 × 10⁻¹⁶ Ω m² along b, 11.3 at 17° from a and 14.1 at 17° from the normal to the ab plane, with a harmonic mean of 8.75.", "The remaining notes are on the crystal's structure and ground state.", "In its magnetic order, a distortion shifts atoms by up to 0.02 Å, which is averaged out in the structure that is given."]}, "run_times": {"this_property": ["r²SCAN single point with band energies, 78 runs (16 atoms, 864 k-points, spin-polarised): from 59 s (bands at 321 k-points) to 5.5 min (bands at 315 k-points) on 16 vCPUs, summing to 2.8 h.", "BoltzTraP2, band interpolation and Boltzmann transport, 4 runs (16 atoms): from 7 s (38 bands, 96 irreducible k-points) to 25 s (40 bands, 1,891 irreducible k-points) on 4 vCPUs (Intel Xeon), summing to 57 s.", "BoltzTraP2, band interpolation and Boltzmann transport, 2 runs (16 atoms, 40 bands): 80 s (5,302 irreducible k-points) and 10 min (14,455 irreducible k-points) on 32 vCPUs.", "Together these used 51 vCPU-hours."]}}